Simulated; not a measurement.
{"formula": "RuRh", "space_group": "P-6m2", "property": "orbital make-up of the electronic states", "method": {"name": "r²SCAN, with Löwdin's projections of the states", "program": "our DFT code", "known_error": "In our tests on 61 crystals, our DFT code and VASP agreed within 0.05 eV on a centre and 1 point on a share nine times in ten, but another choice of orbitals often changes a share by 10 to 60% of itself, and typically moves a centre by 0.1 eV, or by 0.3 for an early metal's d and 0.7 for a metal's p."}, "notes": ["Our DFT code projects the states on free atoms' orbitals, made orthogonal by Löwdin's method, and our own script averages over energy, so counts and shares are approximate.", "A shell's centre is the mean energy of the middle 80% of its filled states, over all its element's atoms, and its marks are the means around their 10% and 90% points. Its count includes its share of the bonds, so a formally empty shell has one too.", "Energies are from the Fermi level, and states are counted down to −12 eV. A shell may have gaps between its marks, so its centre is a mean and needn't be a level. Weight in a distant band can pull a mark far out, and the centre too.", "Densities of states are of both spins, and are converged to about 5%, except beside narrow peaks and in dips. Those at the Fermi level are averaged over about 0.1 eV, so beside a steep edge they take in its tail.", "The rest of the states lies in shells that aren't named, such as most elements' outer s, or in no orbital, as between the atoms. Most metals' empty p shells aren't projected on, so their neighbours' counts and shares take in part of that weight."], "structure": {"cell": {"a": 2.702, "c": 4.3}, "sites": [["Ru", "1a", 0, 0, 0], ["Rh", "1d", "1/3", "2/3", 0.5]], "relaxed_in": "r²SCAN", "starting_structure": "a calculated one from the Materials Project"}, "values": {"filled_shells": {"Ru 4d": {"electrons_per_atom": 7.2, "centre_eV": -3.27, "lower_mark_eV": -5.8, "upper_mark_eV": -0.8}, "Rh 4d": {"electrons_per_atom": 8.1, "centre_eV": -3.54, "lower_mark_eV": -5.9, "upper_mark_eV": -1.0}}, "states_at_the_fermi_level_per_eV_per_atom": 1.05, "mean_states_per_eV_per_atom_in_ranges_from_the_fermi_level": {"−1.5 to 0 eV": 0.92, "−0.3 to 0 eV": 0.88, "0 to 0.3 eV": 1.27, "0 to 1.5 eV": 1.33}, "shares_at_the_fermi_level_percent": {"Ru 4d": 50, "Rh 4d": 45, "the rest": 5}, "states_at_the_fermi_level_per_eV_per_atom_of_its_element": {"Ru 4d": 1.05, "Rh 4d": 0.94}}, "ground_state": {"method": "r²SCAN", "program": "our DFT code", "energy_above_hull_meV_per_atom": 40, "magnetic_order": "none"}, "notes_on_the_results": {"notes": ["Within 1.5 eV of the Fermi level the density of states, per eV and atom and averaged over about 0.1 eV, is highest (1.82) at +0.90 eV. It stays above half of that from −0.13 to +1.23 eV. Within 1.5 eV of the Fermi level it is lowest (0.39) at the upper end of that range.", "The remaining notes are on the crystal's structure and ground state.", "The crystal lies 40 meV per atom above another structure of this formula, one from Alexandria in space group P-3m1."]}, "run_times": {"this_property": ["Our DFT code, r²SCAN single point with density of states (2 atoms, 1,800 k-points, 11,760-point k-mesh for the density of states): 14 s on 4 vCPUs (AMD EPYC)."]}}